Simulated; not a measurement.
{"formula": "C15H10BrFO", "space_group": "P-1", "property": "electric field gradients and quadrupole couplings", "method": {"name": "r²SCAN+rVV10", "program": "dft", "known_error": "In our tests on 74 crystals, 83 quadrupole couplings of various elements lay typically 10% from the measured ones, and within 25% four times in five, though small ones can be far off."}, "notes": ["The gradients are for atoms at rest. Vzz is the tensor's principal value of largest size. A coupling is the size of eQVzz/h, for the isotope's tabulated quadrupole moment Q (Stone, IAEA, INDC(NDS)-0833, 2021). A site's number counts its element's sites in the structure's order.", "Our tests had no ²H. Where water or a CH₃, NH₃ or NH₄ group turns, a measured coupling is an average, and can be far smaller.", "The remaining notes are on the crystal's structure and ground state.", "In a crystal of molecules, the gap in r²SCAN+rVV10 was typically 35 to 45% narrower than by G₀W₀ in our tests."], "values": {"sites": {"C1": {"Vzz_1e21_V_per_m2": 3.16, "asymmetry": 0.04}, "C2": {"Vzz_1e21_V_per_m2": 2.43, "asymmetry": 0.22}, "C3": {"Vzz_1e21_V_per_m2": -4.58, "asymmetry": 0.67}, "C4": {"Vzz_1e21_V_per_m2": 2.41, "asymmetry": 0.25}, "C5": {"Vzz_1e21_V_per_m2": 3.14, "asymmetry": 0.07}, "C6": {"Vzz_1e21_V_per_m2": 2.35, "asymmetry": 0.24}, "C7": {"Vzz_1e21_V_per_m2": 3.32, "asymmetry": 0.11}, "C8": {"Vzz_1e21_V_per_m2": 3.14, "asymmetry": 0.06}, "C9": {"Vzz_1e21_V_per_m2": 2.22, "asymmetry": 0.48}, "C10": {"Vzz_1e21_V_per_m2": 2.96, "asymmetry": 0.24}, "C11": {"Vzz_1e21_V_per_m2": 2.9, "asymmetry": 0.24}, "C12": {"Vzz_1e21_V_per_m2": 4.09, "asymmetry": 0.31}, "C13": {"Vzz_1e21_V_per_m2": -3.52, "asymmetry": 0.65}, "C14": {"Vzz_1e21_V_per_m2": 2.55, "asymmetry": 0.28}, "C15": {"Vzz_1e21_V_per_m2": 4.44, "asymmetry": 0.2}, "H1": {"Vzz_1e21_V_per_m2": 2.85, "asymmetry": 0.07, "isotope": "2H", "quadrupole_coupling_size_MHz": 0.197, "highest_NQR_line_MHz": 0.151}, "H2": {"Vzz_1e21_V_per_m2": 2.87, "asymmetry": 0.05, "isotope": "2H", "quadrupole_coupling_size_MHz": 0.199, "highest_NQR_line_MHz": 0.151}, "H3": {"Vzz_1e21_V_per_m2": 2.86, "asymmetry": 0.07, "isotope": "2H", "quadrupole_coupling_size_MHz": 0.198, "highest_NQR_line_MHz": 0.152}, "H4": {"Vzz_1e21_V_per_m2": 2.84, "asymmetry": 0.08, "isotope": "2H", "quadrupole_coupling_size_MHz": 0.196, "highest_NQR_line_MHz": 0.151}, "H5": {"Vzz_1e21_V_per_m2": 2.81, "asymmetry": 0.08, "isotope": "2H", "quadrupole_coupling_size_MHz": 0.194, "highest_NQR_line_MHz": 0.149}, "H6": {"Vzz_1e21_V_per_m2": 2.83, "asymmetry": 0.05, "isotope": "2H", "quadrupole_coupling_size_MHz": 0.196, "highest_NQR_line_MHz": 0.149}, "H7": {"Vzz_1e21_V_per_m2": 2.87, "asymmetry": 0.06, "isotope": "2H", "quadrupole_coupling_size_MHz": 0.198, "highest_NQR_line_MHz": 0.152}, "H8": {"Vzz_1e21_V_per_m2": 2.84, "asymmetry": 0.06, "isotope": "2H", "quadrupole_coupling_size_MHz": 0.197, "highest_NQR_line_MHz": 0.15}, "H9": {"Vzz_1e21_V_per_m2": 2.85, "asymmetry": 0.06, "isotope": "2H", "quadrupole_coupling_size_MHz": 0.197, "highest_NQR_line_MHz": 0.151}, "H10": {"Vzz_1e21_V_per_m2": 2.75, "asymmetry": 0.03, "isotope": "2H", "quadrupole_coupling_size_MHz": 0.19, "highest_NQR_line_MHz": 0.144}, "O": {"Vzz_1e21_V_per_m2": -17.3, "asymmetry": 0.14, "isotope": "17O", "quadrupole_coupling_size_MHz": 10.7, "highest_NQR_line_MHz": 3.2}, "Br": {"Vzz_1e21_V_per_m2": 73.5, "asymmetry": 0.09, "Vzz_axis": "towards a neighbouring C", "isotope": "79Br", "quadrupole_coupling_size_MHz": 549, "highest_NQR_line_MHz": 275}, "F": {"Vzz_1e21_V_per_m2": 27.1, "asymmetry": 0.21}}}, "structure": {"cell": {"a": 5.806, "b": 7.26, "c": 13.895, "alpha": 92.09, "beta": 96.61, "gamma": 92.69}, "sites": [["C", "2i", 0.0067, 0.0651, 0.1713], ["C", "2i", 0.0923, 0.9009, 0.6365], ["C", "2i", 0.1125, 0.0286, 0.3402], ["C", "2i", 0.1642, 0.009, 0.2455], ["C", "2i", 0.1927, 0.5142, 0.2405], ["C", "2i", 0.2034, 0.862, 0.8087], ["C", "2i", 0.2429, 0.5743, 0.1511], ["C", "2i", 0.25, 0.8482, 0.7118], ["C", "2i", 0.3368, 0.7693, 0.9761], ["C", "2i", 0.3583, 0.533, 0.3211], ["C", "2i", 0.3665, 0.3319, 0.7782], ["C", "2i", 0.3726, 0.801, 0.884], ["C", "2i", 0.423, 0.3903, 0.6898], ["C", "2i", 0.4637, 0.6513, 0.1414], ["C", "2i", 0.4731, 0.2846, 0.9535], ["H", "2i", 0.0462, 0.051, 0.0971], ["H", "2i", 0.0228, 0.4527, 0.2482], ["H", "2i", 0.1289, 0.8915, 0.5619], ["H", "2i", 0.1102, 0.5592, 0.0895], ["H", "2i", 0.1666, 0.7817, 1], ["H", "2i", 0.1961, 0.2719, 0.7865], ["H", "2i", 0.3247, 0.9489, 0.2315], ["H", "2i", 0.3182, 0.4891, 0.3912], ["H", "2i", 0.4119, 0.7926, 0.6955], ["H", "2i", 0.4561, 0.2245, 0.1366], ["O", "2i", 0.2687, 0.2759, 0.9695], ["Br", "2i", 0.1971, 0.3701, 0.5786], ["F", "2i", 0.2677, 0.9743, 0.4117]], "relaxed_in": "r²SCAN+rVV10", "starting_structure": "a measured one from the Crystallography Open Database"}, "ground_state": {"method": "r²SCAN+rVV10", "program": "dft", "energy_above_hull_meV_per_atom": 232, "magnetic_order": "none"}, "notes_on_the_results": {"notes": ["By Löwdin's projections, Br's p orbital along the axis of Vzz holds 1.21 electrons, and the two across it 1.94 each on average. These counts move charge from anions to cations, so they compare only between sites with like neighbours, and to about 0.03 electron. In our tests such counts followed large changes of a gradient, but not always those of about 10%."]}, "run_times": {"this_property": ["r²SCAN+rVV10 single point with electric field gradients (56 atoms, 80 k-points): 20 s on 16 vCPUs (AMD EPYC).", "r²SCAN+rVV10 single point (56 atoms, 80 k-points): 41 s on 16 vCPUs (AMD EPYC).", "Together these used 16 vCPU-minutes."]}}